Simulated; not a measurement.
{"formula": "Nb2Co2Zn", "space_group": "P4/mbm", "property": "magnetic ordering temperature, exchange couplings and magnons", "method": {"name": "r²SCAN linear response, with a classical Monte Carlo", "program": "The DFT code and UppASD 6.0.2"}, "notes": ["The spins are turned slightly, with all the electrons free to relax, and the energy is mapped on E = −Σ J e·e over pairs of unit vectors, so a positive J favours parallel spins.", "The Curie–Weiss temperature is much rougher than an ordering temperature, and can have the wrong sign where couplings compete.", "A coupling's neighbours are the number of such pairs that an atom of its first site has, on average.", "The remaining notes are on the crystal's structure and ground state.", "r²SCAN puts the magnetic metals Cr, Fe and Co too low in energy beside many of their compounds, so one that has been made can seem unstable, most of all where that element is among its competing phases.", "r²SCAN can give a metal moments that are too large, or that the real one lacks, and can choose the wrong order."], "caution": "Some of these results are doubtful; see the notes after them.", "structure": {"cell": {"a": 6.896, "c": 3.006}, "sites": [["Nb", "4g", 0.1713, 0.6713, 0], ["Co", "4h", 0.3714, 0.8714, 0.5], ["Zn", "2b", 0, 0, 0.5]], "relaxed_in": "r²SCAN", "starting_structure": "a calculated one from the Alexandria database"}, "values": {"neel_temperature_K": 227, "mean_field_temperature_K": 332, "curie_weiss_temperature_K": -205, "model_keeps_the_order": true, "magnon_bandwidth_meV": 546, "fastest_magnon_speed_km_per_s": 180, "slowest_magnon_speed_km_per_s": 62, "mean_spins_with_what_they_induce_μB": {"Co": 0.47}, "chief_couplings": [{"pair": "Co–Co", "distance_Å": 2.51, "neighbours": 1, "spins": "parallel", "J_meV": -18.6}, {"pair": "Co–Co", "distance_Å": 3.01, "neighbours": 2, "spins": "parallel", "J_meV": 13.3}, {"pair": "Co–Co", "distance_Å": 3.83, "neighbours": 4, "spins": "opposed", "J_meV": -9.1}, {"pair": "Co–Co", "distance_Å": 3.92, "neighbours": 2, "spins": "parallel", "J_meV": 0.6}, {"pair": "Co–Co", "distance_Å": 4.87, "neighbours": 8, "spins": "opposed", "J_meV": -4.0}, {"pair": "Co–Co", "distance_Å": 6.01, "neighbours": 2, "spins": "parallel", "J_meV": 6.2}, {"pair": "Co–Co", "distance_Å": 7.24, "neighbours": 1, "spins": "parallel", "J_meV": -5.6}]}, "ground_state": {"method": "r²SCAN", "program": "dft", "energy_above_hull_meV_per_atom": 86, "magnetic_order": "antiferromagnetic"}, "notes_on_the_results": {"notes": ["The state that began with all its spins parallel has moments of quite other sizes, and lies 31 meV per spin above this order in r²SCAN, which is far less than in the model. So its spins don't follow the model, and none of these values can be relied on.", "In this calculation it is a metal.", "All of one atom's couplings add up to: Co +85.8 meV. In such a sum each counts as positive where it favours this order. The model fades them out between 12 and 24 Å, and each sum is of the faded ones, though the chief couplings are given whole. In the model, parallel spins lie 69 meV per spin above this order, with the structure held.", "In the model this order is stable against every small turn, so no spiral, canting or other order lies lower.", "Moments this small change their size as they turn, which the model leaves out, so the temperatures may be wrong by a factor of two or more. Couplings that oppose this order cancel 33% of those that favour it. The Monte Carlo's figure is sensitive to errors in that share.", "The magnons are from linear spin-wave theory without anisotropy. The higher magnons would be broadened by the electrons' spin flips. The model holds these small moments at a fixed size, so its magnons may be far off.", "The response is on a k-mesh of 784 points, with a smearing of 0.1 eV.", "A metal's distant couplings converge slowly. In our test on 142 metals of up to 16 atoms, by the force theorem, a k-mesh 1.5 times as fine, with the couplings faded out by 36 Å, changed the mean-field temperature by a median 1%. It changed those stiffnesses and magnon speeds that we would give as values by a median 3%, and one in ten by over 14%, and it reversed the order's stability against small turns in 9 of the metals."]}, "run_times": {"this_property": ["r²SCAN single point (10 atoms, 108 k-points, spin-polarised, light settings): 16 s on 4 vCPUs (AMD EPYC).", "r²SCAN single point with exchange couplings (10 atoms, 784 k-points, spin-polarised): 4.5 min on 16 vCPUs (Intel Xeon).", "UppASD, classical Heisenberg Monte Carlo temperature scan with the model's ground state and spin waves (4 spins and 3,198 couplings per cell, supercells of some thousands of spins): 6.6 min on 4 vCPUs (AMD EPYC).", "Together these used 1.7 vCPU-hours."]}}